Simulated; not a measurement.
{"formula": "CsRbHfSe3", "space_group": "C2/c", "property": "band gap", "method": {"name": "HSE06, without phonons or spin–orbit coupling, but for the values that name the coupling", "program": "dft", "known_error": "In our tests on 150 semiconductors to which it gave 1 to 4 eV, HSE06 missed the measured gap by 0.3 eV on average, and was up to about 1 eV too narrow in ionic ones."}, "notes": ["HSE06's band edges were sought on its k-mesh, at points where the ground state's bands lie at or near their edges, and where its own levels pointed to a narrower gap. So a place that symmetry doesn't fix is usually taken from those bands, and is only rough.", "The change that spin–orbit coupling makes to the gap is from HSE06 made self-consistent with it.", "Coordinates of k are in the reciprocal axes of the conventional cell."], "structure": {"cell": {"a": 7.708, "b": 16.079, "c": 7.102, "beta": 106.35}, "sites": [["Cs", "4e", 0, 0.2508, 0.25], ["Rb", "4e", 0, 0.599, 0.25], ["Hf", "4e", 0, 0.9559, 0.25], ["Se", "4e", 0, 0.8006, 0.25], ["Se", "8f", 0.2187, 0.0456, 0.5121]], "relaxed_in": "r²SCAN+rVV10", "starting_structure": "a calculated one from the Alexandria database"}, "values": {"band_gap_eV": 2.59, "gap_type": "indirect", "valence_top_at": "zone-boundary point k = (0, 1, 0)", "conduction_bottom_at": "near k = (0.27, 1, 0.35)", "least_direct_gap_eV": 2.8, "least_direct_gap_at": "zone-boundary point k = (0, 1, 0)", "band_gap_with_spin_orbit_eV": 2.58, "least_direct_gap_with_spin_orbit_eV": 2.79}, "ground_state": {"method": "r²SCAN+rVV10", "program": "dft", "energy_above_hull_meV_per_atom": 36, "band_gap_eV": 2.08, "band_gap_with_spin_orbit_eV": 2.08, "magnetic_order": "none"}, "run_times": {"this_property": ["HSE06 single point with band energies, 2 runs (12 atoms): 31 s (24 k-points, bands at 3 k-points) and 33 s (12 k-points, bands at 1 k-point) on 16 vCPUs (Intel Xeon).", "HSE06+SOC single point with band energies (12 atoms, 12 k-points, bands at 1 k-point): 2.0 min on 32 vCPUs (Intel Xeon).", "Together these used 81 vCPU-minutes."]}}